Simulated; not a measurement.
{"formula": "SnO2", "space_group": "P4_2/mnm", "property": "a dopant's or impurity's charge states, levels and formation energy", "of": {"defect": "interstitial Li"}, "series": ["Guests between the atoms in SnO2 (P4_2/mnm)", "Li between the atoms in different crystals"], "results": {"r²SCAN": {"method": {"name": "r²SCAN supercell at one k-point, searched from several starting structures in PBEsol, corrected for its size, and set against HSE06's band edges, with the energies of the states that are stable or nearly so from a larger supercell of 144 atoms", "program": "VASP 6.6.1 for the supercells and the alignment of the band edges, and our DFT code for the host's permittivities, gap in HSE06 and competing phases, with our own scripts for the search, the relaxations and the size correction", "known_error": "As it's run here, against 10 measured levels of interstitials (all in Si or Ge), this method was 0.08 eV off on average, or 7% of the gap (18% at worst), where guessing mid-gap is 27% off. Any that it didn't find in the gap (2) count as at its edge. That passed our mark. The tests of the method as it's run here weren't blind: the calculation, and our rules for which values count, were refined after results on those cases had been seen, though nothing was fitted to them. Formation energies were checked only for 8 interstitial 3d metals in Si, and were 0.43 eV (16%) from measured ones on average, and mostly too low.", "formation_energies": "They are VASP's, all lowered by 0.05 eV, which is our DFT code's difference from it on single points at a charge of +1, each with its own elements. That is because VASP's PAW files here are lighter."}, "values": {"host_band_gap_in_HSE06_eV": 2.85, "stable_charges": [1, 0], "transition_levels": [{"charges": "+1/0", "rests_on": "a hydrogen-like model with r²SCAN's band mass", "above_valence_band_eV": 2.83, "below_conduction_band_eV": 0.02, "kind": "shallow donor"}], "formation_energy_with_fermi_level_at_valence_band_top_eV": {"+1": -2.44, "0": 0.39}, "formation_energy_with_fermi_level_in_mid_gap_eV": -1.01, "growth_for_these_energies": {"favours_the_defect": "most", "chemical_potentials_from_elements_at_0_K_eV": {"Li": -1.98}, "in_equilibrium_with": ["elemental Sn", "solid Li₂SnO₃"]}}, "bader_charges": {"method": "Bader's partition of r²SCAN's density in our DFT code, on VASP's structures and spins, in units of e. They are usually much smaller than formal charges.", "by_the_cell's_charge": {"+1": {"guest": 0.87, "nearest_neighbours": [{"element": "O", "count": 4, "mean_charge": -1.35, "in_the_perfect_crystal": -1.31}]}}}, "second_code": {"method": "Our DFT code repeated the stable states in r²SCAN as single points on VASP's structures and spins, with its own PAW files and its own energies of the elements. It then searched each for a lower electronic state, with the spin free and the atoms held. The structures, the band edges, any change in a larger supercell and any hydrogen-like estimate are taken from the first calculation, so those aren't checked.", "formation_energy_from_the_elements_in_mid_gap": {"VASP_eV": -2.94, "dft_eV": -2.99, "difference_as_percent": -1.6}, "search_by_charge": {"+1": "It found no state more than 0.05 eV lower."}}}, "HSE06": {"method": {"name": "HSE06 supercell at one k-point, with the atoms relaxed from where r²SCAN left them after a search in PBEsol, and corrected for its size, with r²SCAN's changes of energy in a larger supercell of 144 atoms", "program": "Our DFT code, after the semilocal runs in VASP 6.6.1, with our own scripts for the search, the relaxations and the size correction", "known_error": "As it's run here, against 9 measured levels of interstitials (all in Si or Ge), this method was 0.13 eV off on average, or 12% of the gap (28% at worst), where guessing mid-gap is 26% off. Any that it didn't find in the gap (2) count as at its edge. That missed our pass mark, since it lacked over a fifth of the levels. It gave no value for 1 more. The tests of the method as it's run here weren't blind: the calculation, and our rules for which values count, were refined after results on those cases had been seen, though nothing was fitted to them."}, "values": {"host_band_gap_eV": 2.86, "stable_charges": [1, 0], "transition_levels": [{"charges": "+1/0", "rests_on": "a hydrogen-like model with r²SCAN's band mass", "above_valence_band_eV": 2.84, "below_conduction_band_eV": 0.03, "kind": "shallow donor"}]}}, "DD-RSH-CAM": {"method": {"name": "DD-RSH-CAM supercell at one k-point, with the atoms relaxed from where r²SCAN left them after a search in PBEsol, and corrected for its size, with r²SCAN's changes of energy in a larger supercell of 144 atoms", "program": "Our DFT code, after the semilocal runs in VASP 6.6.1, with our own scripts for the search, the relaxations and the size correction", "known_error": "As it's run here, against 9 measured levels of interstitials (all in Si or Ge), this method was 0.23 eV off on average, or 20% of the gap (54% at worst), and mostly too high, where guessing mid-gap is 26% off. Any that it didn't find in the gap (2) count as at its edge. That missed our pass mark, since it lacked over a fifth of the levels. It gave no value for 1 more. The tests of the method as it's run here weren't blind: the calculation, and our rules for which values count, were refined after results on those cases had been seen, though nothing was fitted to them."}, "values": {"host_band_gap_eV": 4.14, "stable_charges": [1, 0], "transition_levels": [{"charges": "+1/0", "rests_on": "a hydrogen-like model with r²SCAN's band mass", "above_valence_band_eV": 4.12, "below_conduction_band_eV": 0.03, "kind": "shallow donor"}]}}}, "agreement": "The functionals r²SCAN, HSE06 and DD-RSH-CAM agree that this defect can turn positive (a donor level), and that it is stable at a charge of +1 and 0. A level counts here however deep it is, and needn't dope the crystal. The one level that can be compared is (+1/0): r²SCAN, HSE06 and DD-RSH-CAM make it shallow by the same hydrogen-like model, and differ by 1% of the gap. These results aren't independent: the hybrids start from r²SCAN's structures and spins, or from each other's, and try no other charge, and r²SCAN takes HSE06's band edges.", "formation_energy_from_the_elements_in_mid_gap": {"about": "The guest comes from its element at 0 K, and any atom that it replaces returns to its own, so no compound limits their chemical potentials. The Fermi level is in the middle of HSE06's gap, and each method has its own lowest charge there. The elements have r²SCAN's structures and magnetic orders in each method, but for weak moments and moves worth under 0.05 eV, and any change that r²SCAN found in a larger supercell is added in each. Unless it's noted otherwise, the r²SCAN and rev-vdW-DF2 values are VASP's, shifted by our DFT code's difference from it on single points in r²SCAN. The HSE06 value comes from the same code and supercells as its levels, with no dispersion forces. The rev-vdW-DF2 value comes from single points in VASP on r²SCAN's structures and spins, at each charge within 0.5 eV of the lowest in r²SCAN. HSE06's and rev-vdW-DF2's formation energies haven't been checked against measurements.", "r²SCAN": {"program": "VASP, shifted towards our DFT code", "charge": 1, "energy_eV": -2.99}, "HSE06": {"program": "our DFT code", "charge": 1, "energy_eV": -2.92, "by_charge_with_fermi_level_at_valence_band_top_eV": {"+1": -4.35}}, "rev-vdW-DF2": {"program": "VASP, shifted towards our DFT code", "charge": 1, "energy_eV": -2.91}, "agreement": {"on_the_sign": "they agree", "spread_eV": 0.08, "spread_as_percent_of_the_mean_size": 3}}, "explaining_quantities": {"about": "These are for the first supercell, and the charges that came out stable, except those whose energy is only an estimate. Each functional relaxes from the last one's structure, and stops once it's predicted to gain under 8 meV more (16 in r²SCAN, after its first step), so distances may be a few hundredths of an Å off its own minimum, or still the last one's. One k-point can split bonds that should be equal, by as much as 6% for a soft centre in a narrow gap, and so a splitting of that size doesn't show a real distortion. A guest's move off its site may be false too. Orbitals are Kohn–Sham ones at the supercell's one k-point, which misses the band edges, and count from that functional's own valence-band top with no correction for the cell's charge, so they aren't transition levels. The nearest atoms needn't all be bonded.", "host_band_edges_on_r²SCAN's_structure_with_the_mean_potentials_aligned": {"r²SCAN": {"valence_band_top_eV": 0.0, "conduction_band_bottom_eV": 1.8}, "HSE06": {"valence_band_top_eV": -0.92, "conduction_band_bottom_eV": 1.93}}, "host_static_permittivity_in_r²SCAN_principal_values": [9.6, 12.0, 12.0], "r²SCAN": {"moments_and_shares": "within VASP's atomic spheres", "by_charge": {"+1": {"no_atom_moved_in_this_functional": true, "nearest_atoms_Å": {"O": [1.84, 1.84, 1.87, 1.87]}, "largest_move_of_a_host_atom_Å": 0.15, "the_cell's_moment_μB": 0, "highest_filled_orbital": {"eV": -0.22, "percent_on_the_guest": 0}, "lowest_empty_orbital": {"eV": 2.71, "percent_on_the_guest": 0}}}}, "HSE06": {"moments_and_shares": "Hirshfeld's and Voronoi's, in our DFT code", "by_charge": {"+1": {"nearest_atoms_Å": {"O": [1.84, 1.84, 1.87, 1.87]}, "largest_move_of_a_host_atom_Å": 0.13, "the_cell's_moment_μB": 0, "highest_filled_orbital": {"eV": -0.23, "percent_on_the_guest": 0}, "lowest_empty_orbital": {"eV": 3.8, "percent_on_the_guest": 0}}}}, "DD-RSH-CAM": {"moments_and_shares": "Hirshfeld's and Voronoi's, in our DFT code", "by_charge": {"+1": {"nearest_atoms_Å": {"O": [1.84, 1.84, 1.87, 1.87]}, "largest_move_of_a_host_atom_Å": 0.13, "the_cell's_moment_μB": 0, "highest_filled_orbital": {"eV": -0.22, "percent_on_the_guest": 0}, "lowest_empty_orbital": {"eV": 5.14, "percent_on_the_guest": 0}}}}}, "structure": {"host": {"relaxed_in": "r²SCAN", "relaxed_by": "our DFT code", "cell": {"a": 4.759, "c": 3.201}, "sites": [["Sn", "2a", 0, 0, 0], ["O", "4f", 0.3059, 0.3059, 0]], "starting_structure": "a measured one from the Crystallography Open Database"}, "defect_in_r²SCAN": {"supercell_vectors_Å": [[9.519, 0.0, 0.0], [0.0, 9.519, 0.0], [0.0, 0.0, 9.603]], "the_16_nearest_atoms_from_the_guest_by_charge_Å": {"+1": [["O", 0.93, -1.44, -0.67], ["O", -0.93, 1.44, -0.67], ["O", -1.41, -0.9, 0.84], ["O", 1.42, 0.9, 0.84], ["Sn", -2.52, 0.04, -0.74], ["Sn", 2.52, -0.03, -0.74], ["Sn", -0.02, -2.5, 0.92], ["Sn", 0.02, 2.5, 0.92], ["O", -1.45, -0.89, -2.27], ["O", 1.46, 0.89, -2.27], ["O", -0.9, 1.47, 2.46], ["O", 0.91, -1.46, 2.46], ["Sn", 0.0, -2.37, -2.31], ["Sn", 0.01, 2.37, -2.31], ["Sn", -2.36, 0.0, 2.48], ["Sn", 2.37, 0.0, 2.48]]}}}, "notes": {"on all the methods": ["Charges from +1 to −1 were calculated, in a supercell of 72 atoms whose images lie 9.5 Å apart. There, at one mean-value k-point, away from Γ, VASP relaxed 20 defect structures with PBEsol, and then, with r²SCAN, the best at each charge that the defect held. A relaxation stops, often at its first step in the second functional, once it is predicted to gain under 4 meV more in the first or 8 meV in the second (16 after its first step), and that gain is counted. One that runs out of steps may have up to 50 meV left. The size correction (after Kumagai and Oba) uses a static permittivity of 9.6 to 12.0 by axis. Of the structures in PBEsol, 12 began from random places, at a charge of +1. Where PBEsol left other forms near the best there, the lowest few were relaxed in r²SCAN too. That stage found no clearly lower state that is counted.", "At a charge of +1, it has 4 O at 1.84 to 1.87 Å.", "Only its likeliest places and some random ones were calculated, so a lower one may have been missed.", "A guest that takes a host atom's site, and leaves that atom between the others, can count as this defect too, but the search often misses such forms. The values aren't compared with those of the two as separate defects, which may cost less.", "Only the nearest neighbours are listed, so longer bonds may be left out.", "Every value leaves out spin–orbit coupling, which in r²SCAN hardly changes the host's gap.", "The host was relaxed with its symmetry kept. On a coarser k-mesh that both codes took, VASP's gap with the supercell's PAW files differs from our DFT code's in HSE06 by −0.016 eV (−0.5%), and in DD-RSH-CAM by −0.038 eV (−0.9%).", "DD-RSH-CAM's share of exact exchange comes from the electronic permittivity in r²SCAN, and wasn't made self-consistent. Fitted to the screening in the random-phase approximation on r²SCAN's bands, its inverse range is 1.46 Å⁻¹.", "The search can still miss a lower structure. In 91 settled defects of a random sample, twelve further random starting structures at each charge that they held lowered the least energy at some Fermi level by over 0.1 eV in 11, in r²SCAN's first supercell. The median of those falls was 0.4 eV (17% of the gap), and the largest 1.9 eV. Counting unstable charges too, 27 of 424 states fell by over 0.1 eV. This record's values include no such further random structures.", "To scale any error here, 0.1 eV is 3.5% of this crystal's gap in HSE06. The tests and other runs of ours that the methods' notes cite mostly used earlier builds of the programs."], "on r²SCAN": ["Aligned by the mean electrostatic potential, HSE06's valence-band top lies 0.92 eV below r²SCAN's, and its conduction-band bottom 0.13 eV above r²SCAN's, whose gap is 1.80 eV with the supercell's settings. Unless it is said below, a deep level stays put while those edges move, so its depth changes by that edge's shift.", "With r²SCAN, VASP also relaxed the states that are stable or nearly so in a larger supercell, of 144 atoms whose images lie 13.5 Å apart, and corrected them likewise. That changed their energies by 0.00 eV at +1. The results include those changes, while the structures are the first cell's. Any other charge takes the change of the nearest one that was repeated. Counting from the valence-band top, the first cell alone gave (+1/0) shallow, about 0.025 eV from the conduction-band bottom by a hydrogen-like model.", "The level (+1/0) is shallow: no deeper state of its electron was found by a search that began in PBEsol, and a hydrogen-like model with a calculated band mass of 0.22 free-electron masses binds it by roughly 0.025 eV.", "From its element at 0 K, whatever else that would form, it costs 1.98 eV less.", "O₂ is taken as no richer than at 1000 K and 1 bar, and all else is at 0 K. With the Fermi level less than 2.44 eV above the valence-band top its energy is below zero, so it would form until it had pushed the Fermi level back.", "HSE06 often makes so wide a gap too narrow, by a few tenths of an eV or, in the widest, by over 2 eV, so levels may lie further from one edge or both than is given, and one just inside the true gap may be missed. The edges' error also passes into the formation energies of charged states, and of those with a shallow or localised carrier.", "The chemical potentials rest on energies at 0 K in r²SCAN, by our DFT code, of the elements, the host and any competing phases, each relaxed within its symmetry and searched for lower magnetic states in small cells. Those phases were picked from lists of known and predicted crystals by earlier calculations and learned potentials' estimates, so one may have been missed. Unmeasured cells that seem to be only the host with a little of the guest weren't counted."], "on HSE06": ["Our DFT code then relaxed the perfect cell and two of the defect's structures in HSE06, on the same lattice. The perfect cell's atoms hardly moved. The valence-band top and the gap of 2.86 eV are HSE06's by our DFT code for the crystal's own cell, whose atoms were relaxed likewise, but on a k-mesh and with its symmetry kept. That widened the gap by 0.01 eV.", "At each structure's end our DFT code searched for a lower electronic state, with the net spin free. The atoms were held in that search, so it can miss a state that is lower only once they have moved. For the states that count it found none more than 0.03 eV lower.", "With r²SCAN, VASP also relaxed the states that are stable or nearly so in a larger supercell, of 144 atoms whose images lie 13.5 Å apart, and corrected them likewise. That changed their energies by 0.00 eV at +1. HSE06 wasn't run in that cell, and its energies at those charges are given the same changes. Any other charge takes the change of the nearest one that was repeated.", "As the Fermi level rises through the gap, the defect's charge goes from +1 to 0. (+1/0) is shallow: no deeper state of its electron was found, and a hydrogen-like model with a calculated band mass of 0.22 free-electron masses binds it by roughly 0.025 eV. No negative state was found to be stable in the gap.", "Counting from the valence-band top, the study from r²SCAN's energies, in HSE06's gap of 2.85 eV on r²SCAN's structure, has (+1/0) shallow, about 0.025 eV from the conduction-band bottom by a hydrogen-like model.", "In HSE06 some of the charge is in a band at a charge of 0, so that state is left out.", "The defect's own relaxation in HSE06 gained 0.01 eV at +1.", "These further numbers aren't settled. A state at a charge of 0 isn't counted, since some of the charge is in a band. If it is counted, then by HSE06's own states, at +1 and 0, (+1/0) lies 0.67 eV inside the conduction band. The energy of so spread an electron depends on the cell. At its one k-point, the perfect crystal's lowest empty level lies 1.00 eV above the conduction-band bottom, and the electron gains up to 0.15 eV by exchange with itself.", "A shallow level's depth isn't the hybrid's own, since the model takes the mass and permittivity that the study in r²SCAN used. HSE06 often makes so wide a gap too narrow, by a few tenths of an eV or, in the widest, by over 2 eV, so levels may lie further from one edge or both than is given, and one just inside the true gap may be missed."], "on DD-RSH-CAM": ["Our DFT code then relaxed the perfect cell and two of the defect's structures in DD-RSH-CAM, on the same lattice. The perfect cell's atoms moved by up to 0.01 Å, which gained 0.02 eV, and the defect's structures were given the same moves beforehand. The valence-band top and the gap of 4.14 eV are DD-RSH-CAM's by our DFT code for the crystal's own cell, whose atoms were relaxed likewise, but on a k-mesh and with its symmetry kept. That widened the gap by 0.02 eV. DD-RSH-CAM's share of exact exchange falls from 100% at short range to 24% at long range, which is the inverse of the crystal's electronic permittivity, and is half way between at 0.3 Å.", "At each structure's end our DFT code searched for a lower electronic state, with the net spin free. The atoms were held in that search, so it can miss a state that is lower only once they have moved. For the states that count it found none more than 0.03 eV lower.", "With r²SCAN, VASP also relaxed the states that are stable or nearly so in a larger supercell, of 144 atoms whose images lie 13.5 Å apart, and corrected them likewise. That changed their energies by 0.00 eV at +1. DD-RSH-CAM wasn't run in that cell, and its energies at those charges are given the same changes. Any other charge takes the change of the nearest one that was repeated.", "As the Fermi level rises through the gap, the defect's charge goes from +1 to 0. (+1/0) is shallow: no deeper state of its electron was found, and a hydrogen-like model with a calculated band mass of 0.22 free-electron masses binds it by roughly 0.025 eV. No negative state was found to be stable in the gap.", "Counting from the valence-band top, the study from r²SCAN's energies, in HSE06's gap of 2.9 eV, has (+1/0) shallow, about 0.025 eV from the conduction-band bottom by a hydrogen-like model.", "In DD-RSH-CAM some of the charge is in a band at a charge of 0, so that state is left out.", "The defect's own relaxation in DD-RSH-CAM gained 0.02 eV at +1.", "These further numbers aren't settled. A state at a charge of 0 isn't counted, since some of the charge is in a band. If it is counted, then by DD-RSH-CAM's own states, at +1 and 0, (+1/0) lies 0.41 eV inside the conduction band. The energy of so spread an electron depends on the cell. At its one k-point, the perfect crystal's lowest empty level lies 1.07 eV above the conduction-band bottom, and the electron gains up to 0.45 eV by exchange with itself.", "A shallow level's depth isn't the hybrid's own, since the model takes the mass and permittivity that the study in r²SCAN used. In our tests on oxides of Zn, Cd or main-group metals, DD-RSH-CAM's gap was usually wider than the measured one, in nine of them by 0.7 eV on average. So this gap may be too wide, and levels may lie nearer one edge or both than is given."]}, "run_times": ["HSE06 single point, with a search for lower states, in our DFT code (72 atoms): 282 s on 8 vCPUs (AMD EPYC).", "HSE06 relaxation, with a search for lower states, in our DFT code, 2 runs (72 to 73 atoms): 135 to 412 s each on 8 vCPUs (AMD EPYC).", "HSE06 band edges of the host in our DFT code (6 atoms): 7 s on 16 vCPUs (AMD EPYC).", "HSE06 relaxation of the host's own cell in our DFT code (6 atoms): 16 s on 8 vCPUs (AMD EPYC).", "HSE06 band edges of the host in our DFT code (6 atoms): 15 s on 8 vCPUs (AMD EPYC).", "HSE06 relaxation, with a search for lower states, in our DFT code (73 atoms): 17 s on one H200.", "DD-RSH-CAM single point, with a search for lower states, in our DFT code (72 atoms): 334 s on 8 vCPUs (AMD EPYC).", "DD-RSH-CAM relaxation, with a search for lower states, in our DFT code (72 atoms): 217 s on 8 vCPUs (AMD EPYC).", "DD-RSH-CAM band edges of the host in our DFT code (6 atoms): 11 s on 16 vCPUs (AMD EPYC).", "DD-RSH-CAM relaxation of the host's own cell in our DFT code (6 atoms): 16 s on 8 vCPUs (AMD EPYC).", "DD-RSH-CAM band edges of the host in our DFT code (6 atoms): 15 s on 8 vCPUs (AMD EPYC).", "DD-RSH-CAM relaxation, with a search for lower states, in our DFT code, 2 runs (73 atoms): 23 to 24 s each on one H200.", "HSE06 single point of a reference in our DFT code (1 atoms): 10 s on 8 vCPUs (AMD EPYC).", "r²SCAN single point, with a search for lower states, in our DFT code, 2 runs (72 to 73 atoms): 32 to 47 s each on 8 vCPUs (AMD EPYC, Intel Xeon).", "r²SCAN single point of a reference in our DFT code (1 atoms): 3 s on 8 vCPUs (AMD EPYC)."]}